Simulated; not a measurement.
{"formula": "Y2Zn3", "space_group": "Fdd2", "property": "magnetic ground state among collinear orders", "method": {"name": "r²SCAN", "program": "dft", "known_error": "On metals with no moment on V to Ni or in an f shell in our tests, it told rightly whether a magnet has a net moment or is an antiferromagnet in 4 of 7, gave moments to 7 of 18 that have no magnetic order, and made weak magnets' moments several times too large. Its competing phases and elements may have used any of our builds. Put on one zero, their energies agreed within 0.13 meV per atom in nine of ten, but about one magnetic run in fifty ended in another state."}, "notes": ["The moments are spins alone, and a site's is that within a sphere whose radius is about 0.4 of its atom's shortest bond."], "caution": "Some of these results are doubtful; see the notes after them.", "values": {"magnetic_order": "ferromagnetic", "kind_of_order_is_decided_in_this_method": false, "net_moment_μB_per_formula_unit": 0.63, "magnetisation_T": 0.069, "site_moments_μB": {"Y": 0.1}, "spin_polarisation_at_fermi_level_percent": -18}, "structure": {"cell": {"a": 9.732, "b": 15.014, "c": 5.775}, "sites": [["Y", "16b", 0.0805, 0.199, 0], ["Zn", "8a", 0, 0, 0.2101], ["Zn", "16b", 0.0777, 0.1233, 0.5038]], "relaxed_in": "r²SCAN", "starting_structure": "a calculated one from the Alexandria database"}, "ground_state": {"method": "r²SCAN", "program": "dft", "energy_above_hull_meV_per_atom": 71}, "notes_on_the_results": {"notes": ["The polarisation is averaged over about 0.1 eV, and is negative since it favours the minority spin.", "Another structure of this formula, one from Alexandria in space group Cmcm, lies 45 meV per atom below the crystal.", "The magnetic order is undecided, since the lowest states are too close to rank with confidence. One of them has no moments, and the values are for another. DFT often gives a metal weak moments that the real one lacks, so this one's may not be real.", "This is the lowest state found from seven collinear starts. With the two compared states relaxed and with the full k-points, the best other state, which has no moments, lies 1.3 meV per Y higher."]}}